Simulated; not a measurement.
{"formula": "Cu11Mg4O15", "space_group": "Pm", "property": "magnetic ground state among collinear orders", "method": {"name": "r²SCAN", "program": "dft", "known_error": "On insulators without a U in our tests, it told rightly whether a magnet has a net moment or is an antiferromagnet in 124 of 135, missed measured ordered moments by 0.4 μB on average, and gave an order to 9 of 22 that really have none. Its competing phases and elements may have used any of our builds. Put on one zero, their energies agreed within 0.13 meV per atom in nine of ten, but about one magnetic run in fifty ended in another state."}, "notes": ["The moments are spins alone, and a site's is that within a sphere whose radius is about 0.4 of its atom's shortest bond.", "A label such as Cu5 counts that element's sites, in the structure's order."], "caution": "Some of these results are doubtful; see the notes after them.", "structure": {"cell": {"a": 9.401, "b": 3.981, "c": 16.02, "beta": 91.56}, "sites": [["Cu", "1a", 0, 0, 0], ["Cu", "1a", 0.0014, 0, 0.607], ["Cu", "1a", 0.0088, 0, 0.1988], ["Cu", "1a", 0.0149, 0, 0.4022], ["Cu", "1a", 0.3301, 0, 0.6436], ["Cu", "1a", 0.3455, 0, 0.4395], ["Cu", "1a", 0.6645, 0, 0.7965], ["Cu", "1a", 0.673, 0, 0.9991], ["Cu", "1a", 0.6769, 0, 0.5924], ["Cu", "1a", 0.6812, 0, 0.1996], ["Cu", "1a", 0.6891, 0, 0.3958], ["Cu", "1a", 0.9888, 0, 0.8046], ["Cu", "1b", 0.1613, 0.5, 0.7357], ["Cu", "1b", 0.1702, 0.5, 0.9336], ["Cu", "1b", 0.1752, 0.5, 0.5365], ["Cu", "1b", 0.1801, 0.5, 0.1334], ["Cu", "1b", 0.1866, 0.5, 0.3344], ["Cu", "1b", 0.4898, 0.5, 0.7314], ["Cu", "1b", 0.4965, 0.5, 0.9328], ["Cu", "1b", 0.5036, 0.5, 0.5271], ["Cu", "1b", 0.5072, 0.5, 0.1311], ["Cu", "1b", 0.5151, 0.5, 0.3282], ["Mg", "1a", 0.3279, 0, 0.8427], ["Mg", "1a", 0.3388, 0, 0.0418], ["Mg", "1a", 0.3492, 0, 0.2405], ["Mg", "1b", 0.8296, 0.5, 0.8912], ["Mg", "1b", 0.8309, 0.5, 0.6907], ["Mg", "1b", 0.8404, 0.5, 0.0903], ["Mg", "1b", 0.8469, 0.5, 0.49], ["Mg", "1b", 0.8499, 0.5, 0.2897], ["O", "1a", 0.1667, 0, 0.7509], ["O", "1a", 0.1812, 0, 0.9455], ["O", "1a", 0.1825, 0, 0.5537], ["O", "1a", 0.1902, 0, 0.1445], ["O", "1a", 0.1985, 0, 0.3476], ["O", "1a", 0.4759, 0, 0.7408], ["O", "1a", 0.4872, 0, 0.9429], ["O", "1a", 0.4966, 0, 0.1415], ["O", "1a", 0.4984, 0, 0.5292], ["O", "1a", 0.5143, 0, 0.3312], ["O", "1a", 0.8246, 0, 0.8723], ["O", "1a", 0.8317, 0, 0.6717], ["O", "1a", 0.8398, 0, 0.0707], ["O", "1a", 0.8498, 0, 0.2703], ["O", "1a", 0.851, 0, 0.4709], ["O", "1b", 0.0052, 0.5, 0.3901], ["O", "1b", 0.322, 0.5, 0.6627], ["O", "1b", 0.3303, 0.5, 0.8616], ["O", "1b", 0.3322, 0.5, 0.4616], ["O", "1b", 0.3391, 0.5, 0.0611], ["O", "1b", 0.3437, 0.5, 0.2611], ["O", "1b", 0.6748, 0.5, 0.7852], ["O", "1b", 0.682, 0.5, 0.9883], ["O", "1b", 0.687, 0.5, 0.583], ["O", "1b", 0.6923, 0.5, 0.1871], ["O", "1b", 0.699, 0.5, 0.3854], ["O", "1b", 0.9801, 0.5, 0.7917], ["O", "1b", 0.9887, 0.5, 0.9885], ["O", "1b", 0.9934, 0.5, 0.5929], ["O", "1b", 0.9987, 0.5, 0.1884]], "relaxed_in": "r²SCAN", "starting_structure": "a calculated one from the Materials Project"}, "values": {"magnetic_order": "antiferromagnetic", "kind_of_order_is_decided_in_this_method": true, "net_moment_μB_per_formula_unit": 0.0, "site_moments_μB": {"Cu5": [0.59, -0.59], "Cu6": [0.6, -0.6], "Cu10": [0.58, -0.58], "Cu3": [0.56, -0.56], "Cu9": [0.53, -0.53], "Cu2": [0.56, -0.56], "Cu11": [0.57, -0.57], "Cu4": [0.57, -0.57], "Cu8": [0.57, -0.57], "Cu1": [0.56, -0.56], "Cu7": [0.55, -0.55], "Cu12": [0.54, -0.54], "Cu21": [0.56, -0.56], "Cu16": [0.57, -0.57], "Cu19": [0.56, -0.56], "Cu14": [0.57, -0.57], "Cu20": [0.55, -0.55], "Cu15": [0.58, -0.58], "Cu22": [0.55, -0.55], "Cu17": [0.58, -0.58], "Cu18": [0.56, -0.56], "Cu13": [0.58, -0.58], "O15": [0.14, -0.14], "O14": [0.15, -0.15], "O13": [0.15, -0.15], "O11": [0.14, -0.14], "O12": [0.14, -0.14], "O19": [0.15, -0.15], "O21": [0.14, -0.14], "O20": [0.14, -0.14], "O18": [0.14, -0.14], "O17": [0.15, -0.15], "O8": [0.06, -0.06], "O4": [0.05, -0.05], "O7": [0.05, -0.05], "O2": [0.05, -0.05], "O10": [0.06, -0.06], "O5": [0.14, -0.14], "O1": [0.06, -0.06], "O3": [0.16, -0.16], "O24": [0.05, -0.05], "O29": [0.06, -0.06], "O22": [0.05, -0.05], "O27": [0.06, -0.06], "O26": [0.05, -0.05], "O16": [0.06, -0.06], "O25": [0.05, -0.05], "O30": [0.06, -0.06], "O23": [0.05, -0.05], "O28": [0.06, -0.06]}, "list_of_orders": [{"order": "the ground state's order (spins opposed in half of the Cu–Cu pairs at 2.79 Å, 2/9 at 3.07 Å, none at 3.20 Å, half of the bridged Cu–Cu pairs at 3.23 Å, all of the Cu–Cu pairs at 3.98 Å, half at 4.05 Å and half at 4.08 Å)", "energy_meV_per_magnetic_atom": -108}, {"order": "spins opposed in half of the Cu–Cu pairs at 2.79 Å, 2/9 at 3.07 Å, none at 3.20 Å, all of the bridged Cu–Cu pairs at 3.23 Å, all of the Cu–Cu pairs at 3.98 Å, all at 4.05 Å and all at 4.08 Å", "energy_meV_per_magnetic_atom": -106}, {"order": "spins opposed in half of the Cu–Cu pairs at 2.79 Å, 2/9 at 3.07 Å, none at 3.20 Å, none of the bridged Cu–Cu pairs at 3.23 Å, all of the Cu–Cu pairs at 3.98 Å, none at 4.05 Å and none at 4.08 Å", "energy_meV_per_magnetic_atom": -105}, {"order": "parallel spins (0.6 μB on only 9/11 of the Cu)", "energy_meV_per_magnetic_atom": 0}]}, "ground_state": {"method": "r²SCAN", "program": "dft", "energy_above_hull_meV_per_atom": 48}, "notes_on_the_results": {"notes": ["By their coarse meshes of k-points, the list's energies can be several meV off.", "The crystal's relaxation began in space group Pmm2 with 60 atoms in the primitive cell, and didn't keep that symmetry.", "Spins are opposed in half of the Cu20–Cu9 pairs at 2.76 Å and in half of the Cu18–Cu7 pairs at 2.77 Å. The spins form (110) layers 1.2 Å apart, three up and three down. The pairs that O bridges at over 140° are Cu–O–Cu at 3.91 to 3.98 Å (158 to 177°), all opposed; and Cu–O–Cu at 4.17 to 4.42 Å (156 to 164°), all parallel.", "This is the lowest state found from 72 collinear starts. The list's distances and energies, per Cu, are from rougher runs with fewer k-points, on one structure from earlier in the search, far from the final one. With the two compared states relaxed and with the full k-points, this state lies 110 meV per Cu below parallel spins. The list leaves out further states, from −104 up. In the list, the state at 0 is a metal.", "Without a U, the gap in r²SCAN of a compound with moments on an open d shell can be several times too narrow."]}}